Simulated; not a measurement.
{"formula": "HfNbAu", "space_group": "P4/nmm", "property": "Mössbauer parameters", "of": {"nucleus": "197Au"}, "method": {"name": "r²SCAN", "program": "dft", "known_error": "Those of linear gold(I) were 11 to 38% too small, and those of square-planar gold(III) up to 1.9 mm/s off, most of all where the measured one is near zero."}, "notes": ["Spin–orbit coupling is left out, which can move the gradients at and beside Hf and Au. In our tests it moved some heavy elements' by next to nothing, and Bi's in Bi₂Se₃ by over half.", "The line was fitted to shifts from −1.47 to +2.45 mm/s, so one outside that range may be further off."], "structure": {"origin_choice": 2, "cell": {"a": 3.452, "c": 9.5}, "sites": [["Hf", "2c", 0.25, 0.25, 0.2389], ["Nb", "2c", 0.25, 0.25, 0.5757], ["Au", "2c", 0.25, 0.25, 0.9148]], "relaxed_in": "r²SCAN", "starting_structure": "a calculated one from the Alexandria database"}, "values": {"sites": {"Au": {"isomer_shift_mm_per_s": null, "quadrupole_splitting_mm_per_s": -1.98, "Vzz_1e21_V_per_m2": -18.6, "asymmetry": 0, "Vzz_axis": "along c (towards a neighbouring Hf)"}}}, "ground_state": {"method": "r²SCAN", "program": "dft", "energy_above_hull_meV_per_atom": 9, "magnetic_order": "none"}, "notes_on_the_results": {"notes": ["The parameters are for atoms at rest. Velocities are for the γ ray of 77.3 keV. The splitting has the sign of eQVzz, for the ground level's tabulated quadrupole moment Q of +547 mb (Stone, IAEA, INDC(NDS)-0833, 2021).", "At Au the isomer shift comes out as +4.79 mm/s.", "By Löwdin's projections in the DFT code, Au's d orbitals hold 9.55 electrons, and dxy + dx²−y² − (dxz + dyz)/2 − dz² is +0.03, with z along the axis of Vzz. These counts move charge from anions to cations, so they compare only between sites with like neighbours, and to about 0.03 electron. A positive imbalance makes Vzz more positive, but uneven p orbitals, which aren't counted, often outweigh it.", "The isomer shift is against a source in Pt, from the density at the nucleus by a straight line that is fitted to the measured shifts of 12 sites. It misses those by nearly a fifth of their range, so the shift isn't given as a value."]}, "run_times": {"this_property": ["r²SCAN single point with electric field gradients (6 atoms, 3,468 k-points): 60 s on 4 vCPUs (Intel Xeon).", "r²SCAN single point with electric field gradients on a coarser k-mesh as a check (6 atoms, 1,620 k-points): 89 s on 4 vCPUs (Intel Xeon).", "r²SCAN single point (6 atoms, 768 k-points): 19 s on 4 vCPUs (AMD EPYC).", "Together these used 11 vCPU-minutes."]}}